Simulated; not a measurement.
{"formula": "LaCu3", "space_group": "Pmmn", "property": "Bader charges", "method": {"name": "r²SCAN, with Bader's analysis of the density", "program": "our DFT code", "known_error": "In our tests on over 100 crystals, our DFT code's and VASP's mean charges of an element differed by 0.01 e in the median, and by about 0.3 e at most, in perchlorates, where our DFT code's match a calculation with all the electrons."}, "notes": ["A Bader charge is not an oxidation state: in a salt it's usually smaller, and in an alloy it also counts how the atoms share the space.", "Our own script averages the atoms' charges, and gives any maximum of the density on a bond between two like atoms of a non-metal or metalloid to those atoms.", "Electrons between the atoms, as in an electride, count as an atom's unless the density has a maximum there."], "values": {"mean_charges_e": {"La": 1.39, "Cu": -0.46}, "mean_basin_volumes_Å3": {"La": 23.6, "Cu": 16.7}}, "structure": {"origin_choice": 2, "cell": {"a": 4.229, "b": 6.335, "c": 5.499}, "sites": [["La", "2a", 0.25, 0.25, 0.1226], ["Cu", "2b", 0.25, 0.75, 0.3272], ["Cu", "4e", 0.25, 0.0506, 0.6163]], "relaxed_in": "r²SCAN", "starting_structure": "a calculated one from the Alexandria database"}, "ground_state": {"method": "r²SCAN", "program": "our DFT code", "energy_above_hull_meV_per_atom": 42, "magnetic_order": "none"}, "notes_on_the_results": {"notes": ["The remaining notes are on the crystal's structure and ground state.", "Another structure of this formula, one from Alexandria in space group Pnma, lies 19 meV per atom below the crystal."]}, "run_times": {"this_property": ["Our DFT code, r²SCAN single point with Bader charges (8 atoms, 630 k-points): 27 s on 4 vCPUs (Intel Xeon)."]}}